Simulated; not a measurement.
{"formula": "Mn3Ga", "space_group": "P4mm", "property": "plasma frequency and Fermi velocity", "method": {"name": "r²SCAN", "program": "The DFT code and BoltzTraP2 26.3.1", "known_error": "In our tests on 28 metals, its plasma frequencies missed the measured ones by 13% in the median and were mostly too high, most of all in the magnets Fe and FeSn, at 1.7 and 2.6 times the measured."}, "notes": ["BoltzTraP2 interpolated the bands from 2888 irreducible k-points. The sums over the Fermi surface are at 300 K, without spin–orbit coupling. The plasma frequency is Drude's, unscreened. All electrons are taken to have one mean free path λ, which isn't calculated. Correlations that make electrons heavier are left out.", "These are the figures of the magnetic order that is given, and can change much with that order.", "The remaining notes are on the crystal's structure and ground state.", "r²SCAN can give a metal moments that are too large, or that the real one lacks, and can choose the wrong order.", "r²SCAN's large moments on Mn made several metals' volumes over 5% too large in our tests."], "caution": "The crystal's structure or ground state is in some doubt; see the notes after the results.", "values": {"plasma_frequency_eV": 2.94, "rms_fermi_velocity_1e5_m_per_s": 2.67, "resistivity_times_mean_free_path_1e-16_ohm_m2": 17.6, "lowest_plasma_frequency_eV": 2.49, "highest_plasma_frequency_eV": 3.69, "resistivity_times_mean_free_path_along_best_axis_1e-16_ohm_m2": 13.5, "resistivity_times_mean_free_path_along_worst_axis_1e-16_ohm_m2": 20.8}, "structure": {"cell": {"a": 3.852, "c": 3.842}, "sites": [["Mn", "1a", 0, 0, 0], ["Mn", "2c", 0.5, 0, 0.4814], ["Ga", "1b", 0.5, 0.5, 0.9648]], "relaxed_in": "r²SCAN", "starting_structure": "a calculated one from the Alexandria database"}, "ground_state": {"method": "r²SCAN", "program": "dft", "energy_above_hull_meV_per_atom": 47, "magnetic_order": "antiferromagnetic", "kind_of_order_is_decided_in_this_method": false}, "notes_on_the_results": {"notes": ["The plasma frequency is 2.49 eV in the ab plane and 3.69 along c, with a root mean square of 2.94. On their own k-mesh, these sums have 0.66 states per eV and atom at the Fermi level.", "The resistivity times λ is 20.8 × 10⁻¹⁶ Ω m² in the ab plane and 13.5 along c, with a harmonic mean of 17.6.", "The remaining notes are on the crystal's structure and ground state.", "The crystal's relaxation moved far from the starting structure.", "The crystal's relaxation began in space group Pmm2 with 4 atoms in the primitive cell, and ended within 0.03 Å of the higher symmetry of space group P4mm.", "The crystal lies 47 meV per atom above another structure of this formula, one from the Materials Project in space group I4/mmm.", "Another structure of this formula, one from the Materials Project in space group P6_3/mmc, lies 28 meV per atom below the crystal.", "The magnetic order is undecided, since the lowest states are too close to rank with confidence."]}, "run_times": {"this_property": ["r²SCAN single point with band energies, 13 runs (8 atoms, 810 k-points, spin-polarised): from 10 s (bands at 75 k-points) to 41 s (bands at 722 k-points) on 16 vCPUs (AMD EPYC), summing to 6.0 min.", "BoltzTraP2, band interpolation and Boltzmann transport, 5 runs (8 atoms, 12 bands): from 4 s (75 irreducible k-points) to 72 s (2,888 irreducible k-points) on 4 vCPUs, summing to 1.7 min.", "Together these used 1.7 vCPU-hours."]}}